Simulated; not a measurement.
{"formula": "MgSbF5", "space_group": "P2_1/c", "property": "Mössbauer parameters", "of": {"nucleus": "121Sb"}, "method": {"name": "r²SCAN", "program": "dft", "known_error": "In our tests its isomer shifts missed 16 measured ones by 0.5 mm/s on average, and its quadrupole couplings missed 83 measured ones of various elements, three of them Sb's, by 10% in the median."}, "notes": ["The parameters are for atoms at rest. Velocities are for the γ ray of 37.13 keV. The coupling is eQVzz, for the ground level's tabulated quadrupole moment Q of −543 mb (Stone, IAEA, INDC(NDS)-0833, 2021).", "The isomer shift is against InSb, from the density at the nucleus by a straight line that is fitted to the measured shifts of 16 sites. In our tests that line put InSb itself at +0.47 mm/s, and not at zero. How well it ranks similar crystals hasn't been tested.", "Spin–orbit coupling is left out, which can move the gradients at and beside Sb. In our tests it moved some heavy elements' by next to nothing, and Bi's in Bi₂Se₃ by over half.", "The remaining notes are on the crystal's structure and ground state.", "The gap of a halide in r²SCAN is typically 25 to 35% too narrow, by our tests."], "caution": "The crystal's structure or ground state is in some doubt; see the notes after the results.", "values": {"sites": {"Sb": {"isomer_shift_mm_per_s": -8.23, "quadrupole_coupling_mm_per_s": 10.3, "Vzz_1e21_V_per_m2": -23.5, "asymmetry": 0.07, "Vzz_axis": "at 29° to its shortest bond (to F)"}}}, "structure": {"cell": {"a": 5.575, "b": 9.967, "c": 8.055, "beta": 121}, "sites": [["Mg", "4e", 0.0299, 0.0255, 0.3115], ["Sb", "4e", 0.4465, 0.723, 0.6707], ["F", "4e", 0.1354, 0.6031, 0.0347], ["F", "4e", 0.1929, 0.6748, 0.391], ["F", "4e", 0.2099, 0.5657, 0.6888], ["F", "4e", 0.3116, 0.0803, 0.8456], ["F", "4e", 0.3418, 0.1532, 0.4399]], "relaxed_in": "r²SCAN", "starting_structure": "a calculated one from the Materials Project"}, "ground_state": {"method": "r²SCAN", "program": "dft", "energy_above_hull_meV_per_atom": 39, "magnetic_order": "none"}, "notes_on_the_results": {"notes": ["By Löwdin's projections, Sb's valence shell holds 1.83 s and 1.43 p electrons, of which the p orbital along the axis of Vzz holds 0.59 electrons, and the two across it 0.42 each on average. These counts move charge from anions to cations, so they compare only between sites with like neighbours, and to about 0.03 electron. In our tests an imbalance of under 0.2 electron followed the gradient poorly. In a few test crystals an s electron was worth about −19 mm/s of shift, and a p electron +1.", "The remaining notes are on the crystal's structure and ground state.", "Learned potentials relaxed some other structures of this formula and put them higher, and DFT didn't calculate them, so one may still be lower."]}, "run_times": {"this_property": ["r²SCAN single point with electric field gradients (28 atoms, 120 k-points): 12 s on 16 vCPUs (AMD EPYC).", "r²SCAN single point (28 atoms, 120 k-points): 20 s on 16 vCPUs (AMD EPYC).", "Together these used 8.5 vCPU-minutes."]}}